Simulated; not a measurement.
{"series": "Wet etching by H₂SO₅, as an oxidant, with 3 further water molecules: Si–SiH₃, with H or F on the centre", "what_changes": "the number of F groups on the centre", "about": "These values are gathered from the members' own records, and the series may have further members that aren't given here. A pair of members is compared in the methods that have both. The methods disagree on it if two put it in opposite orders, each by more than any stated margin, and it's otherwise too close to tell if one is within that margin. Signs are counted likewise. A percentage is null where the mean size is within the margin. Agreement between methods doesn't show that they're right.", "quantities": [{"quantity": "the free-energy barrier at 25 °C, in kJ/mol, as the largest rise from the separate reactants, their complex or an intermediate", "methods_and_checks": ["Each cluster is a free molecule, whose name gives the bond that breaks after a dash, or as atoms 1 and 2 of its SMILES, and one step's rate isn't a film's etch rate. The functionals' values are def2-TZVPD single points by PySCF 2.15.1, in SMD water unless another continuum is named, on B3LYP-D4's structures, which a learned potential proposed, and with B3LYP-D4's vibrations. Any CCSD(T) is Psi4 1.11's DLPNO, with MP2's correction to the basis limit and ωB97M-V's solvation. The separate reactants are the cluster alone, and the etchant with its waters, each at 1 mol/L but for water, which is pure. Every method's barrier is along the path whose top is the lowest found by ωB97M-V, though it may start from a minimum beside that path, and every method's highest free energy is on that same path, which needn't be the lowest by the other methods. These calculations missed their check against measurements. ωB97M-V's barriers are 13 kJ/mol (17%) off on average for molecules in water, and order 49 of 53 clearly different pairs rightly, but its differences are about as far off as the measured ones are large. Against films' etch rates it's 27 kJ/mol (30%) off for Si, Ge and their compounds, and 44 (54%) too low for metals' oxides. It orders only 24 of 35 clear pairs of films rightly, and wrongly makes nitride faster than silica in dilute HF, and Ge slower than Si in H₂O₂.", "In our oxidations by peroxides, ωB97M-V is on average 14 kJ/mol (about 12% of the barrier) above CCSD(T) at 100 highest saddles whose O–O is over 1.7 Å, by up to 49, but on average level with it at 292 shorter ones. So a barrier with a long O–O is probably too high, and its choice between two mechanisms with unlike O–O lengths is unreliable.", "The products' complex is the lowest oxidised form that was found, which may lie further steps beyond the last saddle.", "The etchant's parts start together, and the cost of bringing them together from a dilute bath is left out."], "members": [{"member": "SiH₃–SiH₃", "note": "Oxidation in one step. Its zero leaves out the coming together of HSO₅⁻ and H₃O⁺ from a dilute bath, whose free energy is +20 kJ/mol by ωB97M-V at 1 mol/L, from three waters round each. Its record lists a doubt.", "ωB97M-V": 135.1, "PBE0-D3(BJ)": 118.1, "r²SCAN-D4": 90.2, "LC-ωPBE-D3(BJ)": 149.6, "CCSD(T)": 131.2, "ωB97M-V in C-PCM": 152.5}, {"member": "SiH₂F–SiH₃", "note": "Oxidation in several steps. Its zero leaves out the coming together of HSO₅⁻ and H₃O⁺ from a dilute bath, whose free energy is +20 kJ/mol by ωB97M-V at 1 mol/L, from three waters round each.", "ωB97M-V": 91.7, "PBE0-D3(BJ)": 81.0, "LC-ωPBE-D3(BJ)": 103.3, "ωB97M-V in C-PCM": 103.6}, {"member": "SiHF₂–SiH₃", "note": "Oxidation in several steps. Its zero leaves out the coming together of HSO₅⁻ and H₃O⁺ from a dilute bath, whose free energy is +20 kJ/mol by ωB97M-V at 1 mol/L, from three waters round each.", "ωB97M-V": 69.9, "PBE0-D3(BJ)": 58.6, "r²SCAN-D4": 39.0, "LC-ωPBE-D3(BJ)": 83.5, "ωB97M-V in C-PCM": 89.1}, {"member": "SiF₃–SiH₃", "note": "Oxidation in several steps. Its zero leaves out the coming together of HSO₅⁻ and H₃O⁺ from a dilute bath, whose free energy is +20 kJ/mol by ωB97M-V at 1 mol/L, from three waters round each.", "ωB97M-V": 73.1, "PBE0-D3(BJ)": 62.5, "r²SCAN-D4": 48.1, "LC-ωPBE-D3(BJ)": 87.4, "ωB97M-V in C-PCM": 88.7}]}, {"quantity": "the path's highest free energy above the separate reactants at 25 °C, in kJ/mol", "methods_and_checks": ["Each cluster is a free molecule, whose name gives the bond that breaks after a dash, or as atoms 1 and 2 of its SMILES, and one step's rate isn't a film's etch rate. The functionals' values are def2-TZVPD single points by PySCF 2.15.1, in SMD water unless another continuum is named, on B3LYP-D4's structures, which a learned potential proposed, and with B3LYP-D4's vibrations. Any CCSD(T) is Psi4 1.11's DLPNO, with MP2's correction to the basis limit and ωB97M-V's solvation. The separate reactants are the cluster alone, and the etchant with its waters, each at 1 mol/L but for water, which is pure. Every method's barrier is along the path whose top is the lowest found by ωB97M-V, though it may start from a minimum beside that path, and every method's highest free energy is on that same path, which needn't be the lowest by the other methods. These calculations missed their check against measurements. ωB97M-V's barriers are 13 kJ/mol (17%) off on average for molecules in water, and order 49 of 53 clearly different pairs rightly, but its differences are about as far off as the measured ones are large. Against films' etch rates it's 27 kJ/mol (30%) off for Si, Ge and their compounds, and 44 (54%) too low for metals' oxides. It orders only 24 of 35 clear pairs of films rightly, and wrongly makes nitride faster than silica in dilute HF, and Ge slower than Si in H₂O₂.", "In our oxidations by peroxides, ωB97M-V is on average 14 kJ/mol (about 12% of the barrier) above CCSD(T) at 100 highest saddles whose O–O is over 1.7 Å, by up to 49, but on average level with it at 292 shorter ones. So a barrier with a long O–O is probably too high, and its choice between two mechanisms with unlike O–O lengths is unreliable.", "The products' complex is the lowest oxidised form that was found, which may lie further steps beyond the last saddle.", "The etchant's parts start together, and the cost of bringing them together from a dilute bath is left out."], "members": [{"member": "SiH₃–SiH₃", "ωB97M-V": 135.1, "PBE0-D3(BJ)": 118.1, "r²SCAN-D4": 90.2, "LC-ωPBE-D3(BJ)": 149.6, "CCSD(T)": 131.2, "ωB97M-V in C-PCM": 152.5}, {"member": "SiH₂F–SiH₃", "ωB97M-V": 91.7, "PBE0-D3(BJ)": 81.0, "LC-ωPBE-D3(BJ)": 103.3, "ωB97M-V in C-PCM": 103.6}, {"member": "SiHF₂–SiH₃", "ωB97M-V": 69.9, "PBE0-D3(BJ)": 58.6, "r²SCAN-D4": 39.0, "LC-ωPBE-D3(BJ)": 83.5, "ωB97M-V in C-PCM": 89.1}, {"member": "SiF₃–SiH₃", "ωB97M-V": 73.1, "PBE0-D3(BJ)": 62.5, "r²SCAN-D4": 48.1, "LC-ωPBE-D3(BJ)": 87.4, "ωB97M-V in C-PCM": 88.7}]}, {"quantity": "the free energy of the whole reaction with the neutral reagent, between separate molecules with no explicit water at 25 °C, in kJ/mol", "methods_and_checks": ["Each cluster is a free molecule, whose name gives the bond that breaks after a dash, or as atoms 1 and 2 of its SMILES, and one step's rate isn't a film's etch rate. The functionals' values are def2-TZVPD single points by PySCF 2.15.1, in SMD water unless another continuum is named, on B3LYP-D4's structures, which a learned potential proposed, and with B3LYP-D4's vibrations. Any CCSD(T) is Psi4 1.11's DLPNO, with MP2's correction to the basis limit and ωB97M-V's solvation. The separate reactants are the cluster alone, and the etchant with its waters, each at 1 mol/L but for water, which is pure.", "Against eight measured equilibria, ωB97M-V's net reactions are 28 kJ/mol (109%) too favourable for the four in which HF replaces a borate's OH, and 6 (47%) off on average for the rest."], "members": [{"member": "SiH₃–SiH₃", "ωB97M-V": -524.9, "PBE0-D3(BJ)": -497.6, "r²SCAN-D4": -503.8, "LC-ωPBE-D3(BJ)": -516.6, "CCSD(T)": -531.9, "ωB97M-V in C-PCM": -526.2}, {"member": "SiH₂F–SiH₃", "ωB97M-V": -558.0, "PBE0-D3(BJ)": -531.3, "r²SCAN-D4": -538.7, "LC-ωPBE-D3(BJ)": -549.5, "CCSD(T)": -566.1, "ωB97M-V in C-PCM": -559.5}, {"member": "SiHF₂–SiH₃", "ωB97M-V": -574.3, "PBE0-D3(BJ)": -548.7, "r²SCAN-D4": -556.8, "LC-ωPBE-D3(BJ)": -566.1, "CCSD(T)": -583.8, "ωB97M-V in C-PCM": -575.9}, {"member": "SiF₃–SiH₃", "ωB97M-V": -556.0, "PBE0-D3(BJ)": -532.5, "r²SCAN-D4": -540.9, "LC-ωPBE-D3(BJ)": -548.9, "CCSD(T)": -567.8, "ωB97M-V in C-PCM": -557.9}], "agreement": {"margin": 4.0, "all methods": {"on_each_member's_sign": {"agree": 4, "disagree": 0}, "on_each_pair's_order": {"agree": 5, "disagree": 0, "too_close_to_tell": 1}}, "PBE0-D3(BJ) against ωB97M-V": {"on_each_member's_sign": {"agree": 4, "disagree": 0}, "on_each_pair's_order": {"agree": 5, "disagree": 0, "too_close_to_tell": 1}, "mean_difference": 25.8, "mean_absolute_difference_as_percent_of_the_mean_size": 4.7, "mean_absolute_difference_in_changes_between_members_as_percent_of_their_mean_size": 8.3}, "r²SCAN-D4 against ωB97M-V": {"on_each_member's_sign": {"agree": 4, "disagree": 0}, "on_each_pair's_order": {"agree": 5, "disagree": 0, "too_close_to_tell": 1}, "mean_difference": 18.2, "mean_absolute_difference_as_percent_of_the_mean_size": 3.3, "mean_absolute_difference_in_changes_between_members_as_percent_of_their_mean_size": 13.2}, "LC-ωPBE-D3(BJ) against ωB97M-V": {"on_each_member's_sign": {"agree": 4, "disagree": 0}, "on_each_pair's_order": {"agree": 5, "disagree": 0, "too_close_to_tell": 1}, "mean_difference": 8.02, "mean_absolute_difference_as_percent_of_the_mean_size": 1.5, "mean_absolute_difference_in_changes_between_members_as_percent_of_their_mean_size": 2.9}, "CCSD(T) against ωB97M-V": {"on_each_member's_sign": {"agree": 4, "disagree": 0}, "on_each_pair's_order": {"agree": 5, "disagree": 0, "too_close_to_tell": 1}, "mean_difference": -9.1, "mean_absolute_difference_as_percent_of_the_mean_size": 1.6, "mean_absolute_difference_in_changes_between_members_as_percent_of_their_mean_size": 10.5}, "ωB97M-V in C-PCM against ωB97M-V": {"on_each_member's_sign": {"agree": 4, "disagree": 0}, "on_each_pair's_order": {"agree": 5, "disagree": 0, "too_close_to_tell": 1}, "mean_difference": -1.58, "mean_absolute_difference_as_percent_of_the_mean_size": 0.3, "mean_absolute_difference_in_changes_between_members_as_percent_of_their_mean_size": 1.3}}}]}